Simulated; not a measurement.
{"formula": "Sc2HfZn3", "space_group": "P4/mmm", "property": "electric field gradients and quadrupole couplings", "method": {"name": "r²SCAN", "program": "dft", "known_error": "In our tests on 74 crystals, none a known magnet or with a U, 83 quadrupole couplings lay typically 10% from the measured ones, but small ones can be far off, and in four salts with nearly degenerate d orbitals Fe's Mössbauer splittings were mostly 1.6 to 3 times too large."}, "notes": ["The gradients are for atoms at rest. Vzz is the tensor's principal value of largest size. A coupling is the size of eQVzz/h, for the isotope's tabulated quadrupole moment Q (Stone, IAEA, INDC(NDS)-0833, 2021). A site's number counts its element's sites in the structure's order.", "Spin–orbit coupling is left out, which can move the gradients at and beside Hf. In our tests it moved some heavy elements' by next to nothing, and Bi's in Bi₂Se₃ by over half.", "The gradients are those of the magnetic state, whose order, uneven filling of the orbitals or slight distortion can give a site a gradient or an asymmetry that the structure's symmetry forbids. Where it makes a site's atoms differ, the largest is given. An NQR line leaves out the hyperfine field of that order, which would split it."], "caution": "Some of these results are doubtful; see the notes after them.", "structure": {"cell": {"a": 3.304, "c": 9.988}, "sites": [["Sc", "2g", 0, 0, 0.332], ["Hf", "1a", 0, 0, 0], ["Zn", "1d", 0.5, 0.5, 0.5], ["Zn", "2h", 0.5, 0.5, 0.1639]], "relaxed_in": "r²SCAN", "starting_structure": "a calculated one from the Alexandria database"}, "values": {"sites": {"Sc": {"Vzz_1e21_V_per_m2": -0.81, "asymmetry": 0.0, "Vzz_axis": "along c", "isotope": "45Sc", "quadrupole_coupling_size_MHz": 4.3, "highest_NQR_line_MHz": 0.922}, "Hf": {"Vzz_1e21_V_per_m2": 7.17, "asymmetry": 0.0, "isotope": "177Hf", "quadrupole_coupling_size_MHz": 584, "highest_NQR_line_MHz": 125}, "Zn1": {"Vzz_1e21_V_per_m2": -0.66, "asymmetry": 0.0, "isotope": "67Zn", "quadrupole_coupling_size_MHz": 1.94, "highest_NQR_line_MHz": 0.581}, "Zn2": {"Vzz_1e21_V_per_m2": 0.42, "asymmetry": 0.0, "isotope": "67Zn", "quadrupole_coupling_size_MHz": 1.23, "highest_NQR_line_MHz": 0.37}}}, "ground_state": {"method": "r²SCAN", "program": "dft", "energy_above_hull_meV_per_atom": 15, "magnetic_order": "ferromagnetic", "kind_of_order_is_decided_in_this_method": false}, "notes_on_the_results": {"notes": ["At Hf, Zn1 and Zn2, a coarser mesh of k-points may change the gradient by up to a quarter, or by 0.04 × 10²¹ V/m² where it is small.", "The remaining notes are on the crystal's structure and ground state.", "The magnetic order is undecided, since the lowest states are too close to rank with confidence. DFT often gives a metal weak moments that the real one lacks, so this one's may not be real."]}, "run_times": {"this_property": ["r²SCAN single point with electric field gradients, 2 runs (6 atoms, spin-polarised): 20 s (1,800 k-points) and 55 s (3,610 k-points) on 16 vCPUs (AMD EPYC)."]}}